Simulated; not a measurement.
{"formula": "Hf2NbC3", "space_group": "P-3m1", "property": "phonon-limited electrical resistivity", "method": {"name": "Harmonic phonons and their coupling to the electrons by linear response in PBEsol, with spin–orbit coupling, and then the Boltzmann equation, whose result our own script scales to the converged plasma energy", "program": "dft", "known_error": "In our tests on 16 heavy metals it gave 0.6 to 1.3 times the measured resistivities, and typically 0.85 times."}, "notes": ["The mesh of phonons stands for a supercell 14 Å wide. The electrons' smearing of 0.4 eV, with which the phonons were calculated, can hide a weak charge-density wave. For the sums over the Fermi surface, the phonons and their coupling were interpolated onto a much denser mesh.", "The resistivity that is given without an axis is the inverse of the conductivity's mean over directions, the mean free path is a mean too, and the plasma energy a root mean square.", "In our tests on 19 superconductors, which were without spin–orbit coupling, λ in PBEsol missed the value inferred from experiment by a factor of 1.4 on average.", "It's in PBEsol since we don't run r²SCAN's linear response with spin–orbit coupling."], "caution": "Some of these results are doubtful; see the notes after them.", "structure": {"cell": {"a": 3.24, "c": 7.945}, "sites": [["Hf", "2d", "1/3", "2/3", 0.3312], ["Nb", "1a", 0, 0, 0], ["C", "1b", 0, 0, 0.5], ["C", "2d", "1/3", "2/3", 0.8394]], "relaxed_in": "r²SCAN", "starting_structure": "a calculated one from the Open Quantum Materials Database"}, "values": {"resistivity_300K_microohm_cm": 22, "resistivity_by_axis_300K_microohm_cm": {"a": 24, "c": 21}, "resistivity_rise_300K_percent_per_K": 0.47, "resistivity_77K_microohm_cm": 2.0, "resistivity_of_8nm_wire_along_best_of_three_axes_300K_microohm_cm": 41, "current_weighted_mean_free_path_300K_nm": 6.5, "drude_lifetime_300K_fs": 9.9, "electronic_thermal_conductivity_by_wiedemann_franz_300K_W_per_m_K": 33, "plasma_energy_eV": 4.7, "plasma_energy_by_axis_eV": {"a": 4.6, "c": 4.8}, "root_mean_square_fermi_speed_1e6_m_per_s": 0.61, "states_of_both_spins_at_fermi_level_per_eV_per_atom": 0.27, "electron_phonon_coupling_lambda": 0.47, "transport_electron_phonon_coupling": 0.54, "phonon_energy_below_which_half_of_the_transport_coupling_lies_meV": 27, "phonon_energy_below_which_half_of_the_resistivity_at_77K_lies_meV": 19}, "ground_state": {"method": "r²SCAN", "program": "dft", "energy_above_hull_meV_per_atom": 0, "magnetic_order": "none"}, "notes_on_the_results": {"notes": ["The values aren't for the structure given, but for the one to which it relaxes again in PBEsol without spin–orbit coupling, where its volume is 2.1% smaller.", "In μΩ cm, the resistivity is 1207 times the transport coupling, λ_tr, over the square of the plasma energy in eV, times 0.79 for how fully 300 K excites the phonons, and times 0.97 for the rest: the current favours the states that scatter least, and the bands change within kT of the Fermi level. The rise with temperature and the value at 77 K are by Ziman's formula, which at 77 K lay 10 to 80% above the full Boltzmann equation in our tests.", "The wire is a square one along c, the best of three directions at right angles, whose walls scatter every electron diffusely. Wires in other directions may differ: in our two tests on cubic metals, they gave up to 7% more in NiAl, and about twice as much in ReO₃.", "The mean free path isn't scaled to the converged plasma energy, and its convergence with the mesh for the Fermi surface wasn't checked. With an eighth of the points on the mesh for the Fermi surface, the resistivity comes out within 1%, and the wire's differs by 1%. The full mesh's density of states is within 3% of the converged one. The phonons' own mesh wasn't refined. At q = (0, 0, 0.5) and q = (0.5, 0, 0.5) in the reciprocal axes of the cell that is given, where a distortion would double the primitive cell, the phonons are merely interpolated, so an instability there could be missed."]}, "run_times": {"this_property": ["PBEsol single point, 2 runs (6 atoms): 6 s (144 k-points) and 10 s (1,125 k-points) on 4 vCPUs (AMD EPYC).", "PBEsol relaxation (6 atoms, 576 k-points, 6 steps): 15 s on 4 vCPUs (Intel Xeon Platinum 8488C).", "PBEsol+SOC DFPT electron–phonon coupling with its ground state, Boltzmann resistivity and Eliashberg equations (6 atoms, 288 k-points, 36-point q-mesh, 7,776-point fine k- and q-mesh): 3.3 h on 60 vCPUs (Intel Xeon).", "Together these used 199 vCPU-hours."]}}